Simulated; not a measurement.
{"formula": "Ta3IrAl2C", "space_group": "Fd-3m", "property": "optical response and colour of a metal", "method": {"name": "r²SCAN", "program": "dft", "known_error": "In our tests on 21 metals, its reflectance near 633 nm missed the measured one by 4 percentage points in the median, but by 19 to 28 in copper, TiN and AuAl₂, and in an earlier test by 38 in VN."}, "notes": ["The spectrum is that of independent particles, without local fields or spin–orbit coupling. The free electrons' damping isn't calculated, but taken as 0.1 eV. The transitions between bands are smeared by 0.1 eV, and their lifetimes, which would smooth peaks and dips, are left out.", "A reflectance is a flat surface's at normal incidence, and the colour is that of its mirror reflection in daylight. They and ε are means over polarisations. The film is free-standing and has that mean ε, and the sunlight is AM1.5G. The sphere is far smaller than the wavelength, and a value for a range is a mean over photon energy. The dip is the lowest clear local minimum from 390 to 750 nm, and its place is only rough.", "The lowest plasmon is taken as the first energy at which ε₁ rises through zero with an ε₂ under 2, or under 5 if that zero is sharp. The strongest peak of energy loss can lie far higher. Over 8 eV ε₁ often grazes zero, so the plasmon can be many eV wide, and another zero could have counted. Its energy hasn't been tested against measurement."], "structure": {"origin_choice": 2, "cell": {"a": 11.691}, "sites": [["Ta", "48f", 0.4384, 0.125, 0.125], ["Ir", "16c", 0, 0, 0], ["Al", "32e", 0.2082, 0.2082, 0.2082], ["C", "16d", 0.5, 0.5, 0.5]], "relaxed_in": "r²SCAN", "starting_structure": "a guess, made by putting other elements into another crystal's structure, and relaxing or resizing it with learned potentials"}, "values": {"unscreened_plasma_energy_of_free_electrons_eV": 2.6, "lowest_plasmon_eV": 20.57, "interband_onset_eV": null, "reflectance_percent": {"450 nm": 50, "550 nm": 51, "633 nm": 54, "650 nm": 55}, "permittivity_at_633_nm": {"ε1": 0.33, "ε2": 21}, "dip_in_reflectance": {"wavelength_nm": 520, "reflectance_percent": 48}, "interband_ε2": {"0.5 eV": 65, "0.75 eV": 69, "1 eV": 36, "1.25 eV": 27, "1.5 eV": 26, "2 eV": 20, "3 eV": 15, "5 eV": 7.9}, "colour_CIELAB": {"L*": 77, "a*": 4, "b*": 0, "C*": 4}, "sunlight_absorbed_by_an_opaque_piece_percent": 43, "daylight_through_a_10_nm_film_percent": 24, "absorption_of_a_small_sphere_in_water_um2_per_um3": {"400 to 700 nm": 14, "700 to 1350 nm": 4.9}, "mean_interband_ε2_from_800_to_2500_nm": 43}, "ground_state": {"method": "r²SCAN", "program": "dft", "energy_above_hull_meV_per_atom": 0, "magnetic_order": "none"}, "notes_on_the_results": {"notes": ["The mean ε₁ first rises through zero at 0.44 eV, but with an ε₂ of 78 that is too damped to count as a plasmon. The lowest zero that is sharp, or has little loss, is the plasmon at 20.57 eV.", "Up to 8 eV, the mean ε₂ of the transitions between bands has a local peak of 11 at 6.6 eV. It is already over 1 at 0.3 eV, the lowest energy that is looked at, so no onset is given. A clear window, in which it stays under 1 just above the plasmon, is looked for only where the plasmon lies under 5 eV.", "Between 0.5 and 5 eV, a small sphere of it in water absorbs with its most prominent peak at 4.96 eV, where its cross-section for each volume is 40 μm² per μm³ and ε is 2.9 + 8.1i. The sphere's plasmon needs ε₁ near −3.5 and a small ε₂."]}, "run_times": {"this_property": ["r²SCAN single point with independent-particle optics (28 atoms, 6×6×6 k-mesh, 337 bands, k·p interpolation between the k-points): 3.1 min on 4 vCPUs (AMD EPYC)."]}}